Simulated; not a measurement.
{"formula": "Bi2O2S", "space_group": "Pnnm", "property": "infrared spectrum", "method": {"name": "r²SCAN, from the harmonic vibrations at Γ and the Born charges", "program": "dft", "known_error": "In our tests of r²SCAN on 200 measured infrared and Raman lines of 41 crystals, half of the frequencies were within 1.6% and nine in ten within 7%, soft ones worst, but no intensity was compared with a measurement."}, "notes": ["By symmetry, the optical modes are 4Ag + 4B1g + 2B2g + 2B3g, seen in Raman spectra alone; 2B1u + 5B2u + 5B3u, seen in infrared spectra alone; and 3Au, seen in neither.", "The lines are at their harmonic, transverse frequencies. Stability away from Γ wasn't calculated. Only some are described one by one, mostly the strongest. Intensities are areas, averaged over directions and for a mole of the formula as it's written. A relative one has the largest as 100, and is null where symmetry forbids the line. Brackets give the direction of the field that is absorbed. Only the main shares of the kinetic energy are given. A line with no motion named may still stretch bonds.", "The values leave out spin–orbit coupling.", "The remaining notes are on the crystal's structure and ground state.", "Without spin–orbit coupling, the gap in r²SCAN of a compound of Pb, Bi or Po can be far wider than the real one, as it is in PbTe and Bi₂Te₃.", "With spin–orbit coupling a gap in r²SCAN is usually too narrow, so it needn't be nearer the real one than the gap without."], "caution": "Some of these results are doubtful; see the notes after them.", "structure": {"cell": {"a": 3.92, "b": 11.965, "c": 3.849}, "sites": [["Bi", "4g", 0.1111, 0.3556, 0], ["O", "4g", 0.4232, 0.7486, 0], ["S", "2a", 0, 0, 0]], "relaxed_in": "r²SCAN", "starting_structure": "a calculated one from the Materials Project"}, "values": {"infrared_active_lines": 12, "strongest_line_cm-1": 47, "its_intensity_km_per_mol": 1693, "total_intensity_km_per_mol": 7063, "highest_polar_longitudinal_frequency_cm-1": 544, "lines": [{"frequency_cm-1": 17, "symmetry": "B2g", "relative_intensity": null, "raman_active": true, "kinetic_energy": "Bi 97%"}, {"frequency_cm-1": 37, "symmetry": "B2u (∥ b)", "relative_intensity": 43, "raman_active": false, "kinetic_energy": "Bi 48%, S 45%"}, {"frequency_cm-1": 47, "symmetry": "B1u (∥ c)", "relative_intensity": 100, "raman_active": false, "kinetic_energy": "S 77%"}, {"frequency_cm-1": 62, "symmetry": "B3u (∥ a)", "relative_intensity": 41, "raman_active": false, "kinetic_energy": "S 89%"}, {"frequency_cm-1": 118, "symmetry": "B2u (∥ b)", "relative_intensity": 26, "raman_active": false, "kinetic_energy": "S 74%, Bi 20%"}, {"frequency_cm-1": 229, "symmetry": "B3u (∥ a)", "relative_intensity": 41, "raman_active": false, "kinetic_energy": "S 65%, O 28%"}, {"frequency_cm-1": 283, "symmetry": "B1u (∥ c)", "relative_intensity": 56, "raman_active": false, "kinetic_energy": "O 82%, S 17%", "motion": "stretches Bi–O"}, {"frequency_cm-1": 391, "symmetry": "B2u (∥ b)", "relative_intensity": 30, "raman_active": false, "kinetic_energy": "O 84%", "motion": "stretches Bi–O"}, {"frequency_cm-1": 481, "symmetry": "B2u (∥ b)", "relative_intensity": 28, "raman_active": false, "kinetic_energy": "O 96%", "motion": "stretches Bi–O"}, {"frequency_cm-1": 546, "symmetry": "B1g", "relative_intensity": null, "raman_active": true, "kinetic_energy": "O 94%", "motion": "stretches Bi–O"}], "all_absorbing_lines_cm-1": [37, 47, 62, 71, 118, 147, 229, 272, 283, 388, 391, 481], "their_relative_intensities": [43, 100, 41, 3, 26, 0, 41, 24, 56, 24, 30, 28]}, "ground_state": {"method": "r²SCAN", "program": "dft", "energy_above_hull_meV_per_atom": 0, "magnetic_order": "none"}, "notes_on_the_results": {"notes": ["The Born charges, as means over directions and each element's atoms, are 5.48 for Bi, −3.66 for O and −3.64 for S.", "The polar mode at 47 cm⁻¹ is so soft that a small error in the forces would move it far.", "The lowest vibration at Γ, at 17 cm⁻¹, is too near zero to tell whether the crystal would distort."]}, "run_times": {"this_property": ["r²SCAN DFPT Γ-point phonons, permittivity and Born charges with their ground state (10 atoms, 100 k-points, 400-point k-mesh for the field's response in a reduced basis): 4.5 min on 16 vCPUs (Intel Xeon)."]}}